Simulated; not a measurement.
{"formula": "AgSe3", "space_group": "I4/mmm", "property": "relaxed structure and formation energy", "method": {"name": "r²SCAN", "program": "dft", "known_error": "On compounds other than oxides and halides in our tests, it missed measured formation enthalpies by 0.06 eV per atom and volumes by 1.6% on average. Its competing phases and elements may have used any of our builds. Put on one zero, their energies agreed within 0.13 meV per atom in nine of ten, but about one magnetic run in fifty ended in another state."}, "notes": ["The hull is built from a list of measured and predicted phases of these elements, in the same method. Most of those were relaxed by a learned potential and then loosely by DFT, which in a few left the potential's cell as it was.", "In our tests the cohesive energies of 22 transition metals missed by 0.4 eV per atom on average, and a compound carries its elements' errors in proportion.", "The states at the Fermi level are averaged over about 0.1 eV.", "A label such as Se1 counts that element's sites, in the structure's order.", "The formation energy is relative to fcc Ag and trigonal Se."], "values": {"formation_energy_eV_per_atom": 0.035, "energy_above_hull_meV_per_atom": 102, "cohesive_energy_eV_per_atom": 2.58, "band_gap_eV": 0.0, "states_at_fermi_level_per_eV_per_atom": 0.45, "unenhanced_sommerfeld_coefficient_mJ_per_K2_per_mol_of_atoms": 1.06, "density_g_per_cm3": 6.74, "volume_Å3_per_atom": 21.23, "magnetic_order": "none", "dimensions_of_bonding": 3, "is_polar": false, "nearest_neighbours_Å": {"Ag–Se": 2.76, "Se–Se": 2.76}, "neighbours": {"Ag": "6 Se (4 at 2.76 and 2 at 2.79 Å) [AgSe₆ octahedron]", "Se1": "4 Se at 2.76 Å and 2 Ag at 2.79 Å", "Se2": "2 Ag at 2.76 Å and 4 Se (2 at 2.76 and 2 at 2.79 Å)"}, "lowest_mixture_of_other_formulas": [{"formula": "AgSe2", "space_group": "Pnnm", "share_of_atoms": 0.75, "formation_energy_eV_per_atom": -0.088, "structure_is_by_analogy": true}, {"formula": "Se", "share_of_atoms": 0.25}], "energy_above_that_mixture_meV_per_atom": 102}, "structure": {"cell": {"a": 5.512, "c": 5.589}, "sites": [["Ag", "2a", 0, 0, 0], ["Se", "2b", 0, 0, 0.5], ["Se", "4c", 0, 0.5, 0]], "relaxed_in": "r²SCAN", "before_relaxation": {"source": "a calculated one from the Alexandria database", "space_group": "I4/mmm", "cell": {"a": 5.447, "c": 5.896}, "sites": [["Ag", "2a", 0, 0, 0], ["Se", "2b", 0, 0, 0.5], ["Se", "4c", 0, 0.5, 0]]}}, "notes_on_the_results": {"notes": ["DFT reaches this structure both by itself and after a learned potential has taken the relaxation's first steps. No distortion of lower symmetry was looked for, except any that an order of spins or orbitals brings, so the crystal may be unstable against one.", "The crystal's structure is within 0.1 Å of space group Im-3m.", "Through its 6 Se, Ag shares corners with 6 Ag (Ag–Se–Ag 180°).", "Another structure of this formula, one built by analogy in space group Im-3m too, with much the same sites, lies 7 meV per atom above the crystal.", "No lower state came from starting with parallel spins."]}, "run_times": {"relaxation_and_ground_state": ["The learned potential PET-MAD, first guess at the structure, which DFT may not use (4 atoms): 14 s on 4 vCPUs (AMD EPYC).", "r²SCAN single point, 8 runs (4 atoms): from 5 s (5×5×5 k-mesh, spin-polarised) to 10 s (8×8×8 k-mesh, spin-polarised, light settings) on 4 vCPUs (Intel Xeon), summing to 56 s.", "r²SCAN relaxation, 7 runs (4 atoms): from 6 s (192 k-points, 2 steps) to 21 s (8×8×8 k-mesh, spin-polarised, 5 steps) on 4 vCPUs (Intel Xeon), summing to 91 s.", "r²SCAN relaxation, 2 runs (4 atoms): 11 s (2,304 k-points, 6 steps) and 12 s (14×14×14 k-mesh, 7 steps) on 16 vCPUs (Intel Xeon).", "r²SCAN single point with band energies, 2 runs (4 atoms, bands at 212 k-points): 9 s (8×8×8 k-mesh) and 13 s (2,304 k-points) on 4 vCPUs (Intel Xeon).", "Together these used 18 vCPU-minutes."]}}